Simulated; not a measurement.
{"formula": "CHF2KO4S2", "space_group": "P2_1/c", "property": "effective masses", "method": {"name": "r²SCAN+rVV10 without spin–orbit coupling or phonons, as the bare bands' conductivity masses, averaged over each edge's carriers at 300 K", "program": "The DFT code and BoltzTraP2 26.3.1"}, "notes": ["A carrier's mass is the harmonic mean over directions.", "The distance to the next band is the least at one k-point, among the states within 0.1 eV of the edge.", "A density-of-states mass gives the effective density of states at 300 K, and can lie under the conductivity mass where a band isn't parabolic.", "Values are capped at 50 mₑ. A heavier mass is only rough, and the interpolation's noise can make it far too light.", "Coordinates of k are in the reciprocal axes of the conventional cell.", "The remaining notes are on the crystal's structure and ground state.", "The gap in r²SCAN+rVV10 is typically 20 to 30% too narrow, by our tests."], "caution": "Some of these results are doubtful; see the notes after them.", "values": {"electron_mass_mₑ": 8.5, "electron_masses_by_direction_mₑ": {"along b": 6.1, "normal to the bc plane": 7.9, "along c": 16}, "electron_density_of_states_mass_mₑ": 8.6, "effective_density_of_conduction_states_at_300_K_per_cm3": 6.3e+20, "conduction_bottom_at": "Γ", "distance_to_the_next_conduction_band_eV": 0.0, "hole_mass_mₑ": 25, "hole_masses_by_direction_mₑ": {"at 13° from c": 17, "along b": 19, "at 13° from the normal to the bc plane": "over 50"}, "hole_density_of_states_mass_mₑ": 18, "effective_density_of_valence_states_at_300_K_per_cm3": 1.9e+21, "valence_top_at": "zone-boundary point k = (0.5, 0, 0)", "distance_to_the_next_valence_band_eV": 0.0}, "structure": {"cell": {"a": 5.441, "b": 14.097, "c": 7.778, "beta": 95.03}, "sites": [["K", "4e", 0.2361, 0.2037, 0.356], ["H", "4e", 0.4331, 0.0989, 0.7619], ["C", "4e", 0.377, 0.6204, 0.7079], ["S", "4e", 0.1921, 0.5992, 0.8607], ["S", "4e", 0.2866, 0.6292, 0.4994], ["O", "4e", 0.0539, 0.1355, 0.6747], ["O", "4e", 0.0467, 0.6705, 0.4631], ["O", "4e", 0.3188, 0.6145, 0.028], ["O", "4e", 0.4901, 0.664, 0.4119], ["F", "4e", 0.1467, 0.0143, 0.3587], ["F", "4e", 0.2476, 0.5238, 0.4264]], "relaxed_in": "r²SCAN+rVV10", "starting_structure": "a measured one from the Crystallography Open Database"}, "ground_state": {"method": "r²SCAN+rVV10", "program": "dft", "energy_above_hull_meV_per_atom": 287, "magnetic_order": "none"}, "notes_on_the_results": {"notes": ["Holes, whose edge lies at the zone-boundary point k = (0.5, 0, 0): 16.7 mₑ at 13° from c, 18.6 along b and 150 at 13° from the normal to the bc plane, with a harmonic mean of 25.0. Their density-of-states mass, with all bands and valleys, is 18.1 mₑ. At the edge's own wavevector, the next band lies 0.06 eV lower. Among the states within 0.1 eV of the edge, that vertical distance falls to zero.", "The remaining notes are on the crystal's structure and ground state.", "Its volume ends 6% smaller than in the measured structure from which it began."], "on_the_method": {"known_error": "We have no test on bands as narrow as its electrons' and holes', whose masses depend strongly on the functional, and whose real carriers often hop as small polarons."}}, "run_times": {"this_property": ["r²SCAN+rVV10 single point with band energies, 6 runs (44 atoms, 24 k-points): from 13 s (bands at 2 k-points) to 97 s (bands at 320 k-points) on 16 vCPUs (AMD EPYC), summing to 5.6 min.", "BoltzTraP2, band interpolation and Boltzmann transport (44 atoms, 10 bands, 368 irreducible k-points): 5 s on 4 vCPUs (AMD EPYC).", "Together these used 90 vCPU-minutes."]}}